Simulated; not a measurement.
{"formula": "TlMgVBr6", "space_group": "C2", "property": "refractive index and optical absorption", "method": {"name": "r²SCAN+U+rVV10 by independent particles, moved to HSE06's gap, without excitons, local fields, phonons or spin–orbit coupling", "program": "dft", "known_error": "We have no test on magnets, and in our tests on 54 other crystals with direct gaps over 1.2 eV, it missed the refractive index measured below the gap by 3% on average."}, "notes": ["In a magnet one shift for all transitions is crude, and those within an ion's own shell, which colour many such crystals, are missing. If p, d or f levels of Tl form a band edge, spin–orbit coupling mixes them, which can brighten a weak or forbidden transition, though not one that parity forbids, and can shrink the spread between polarisations.", "HSE06 can hold up moments and open a false gap in a compound that is really a metal, as many with one d electron or a mixed valence are.", "The onsets share the error of HSE06's gap. In our tests on 44 magnetic insulators of 3d metals, HSE06 missed the measured gap, mostly an edge of absorption, by 0.7 eV on average, and was usually too wide.", "Coordinates of k are in the reciprocal axes of the conventional cell.", "The remaining notes are on the crystal's structure and ground state.", "In our tests on five chlorides and bromides, the gap in r²SCAN with a U was up to 1.5 eV too narrow.", "r²SCAN+U+rVV10 can choose the wrong magnetic order, or give one to a crystal that really has none.", "With a U, an order of the d orbitals can distort a crystal far more than it really does."], "caution": "The crystal's structure or ground state is in some doubt; see the notes after the results.", "values": {"refractive_index_at_long_wavelengths": 2.0, "electronic_permittivity": 3.99, "refractive_index_at_589_nm": 2.15, "refractive_index_at_589_nm_by_polarisation": {"at 32° from a": 2.09, "along b": 2.13, "at 33° from c": 2.24}, "birefringence_at_long_wavelengths": 0.052, "birefringence_at_589_nm": 0.146, "abbe_number": null, "onset_of_direct_absorption_at_1_per_μm_eV": 2.2, "onset_above_band_gap_eV": 0.15, "onset_of_direct_absorption_at_10_per_μm_eV": 3.57, "direct_absorption_at_589_nm_per_μm": 0, "efficiency_of_an_ideal_solar_cell_0.5_μm_thick_by_direct_absorption_percent": 16.4}, "structure": {"cell": {"a": 6.77, "b": 11.707, "c": 7.051, "beta": 90.64}, "sites": [["Tl", "2a", 0, 0, 0], ["Mg", "2b", 0, 0.3323, 0.5], ["V", "2b", 0, 0.6676, 0.5], ["Br", "4c", 0.1228, 0.5047, 0.7144], ["Br", "4c", 0.1789, 0.8092, 0.7126], ["Br", "4c", 0.1942, 0.1818, 0.7116]], "relaxed_in": "r²SCAN+U+rVV10 (U = 1 eV on V)", "starting_structure": "a calculated one from the Alexandria database"}, "ground_state": {"method": "r²SCAN+U+rVV10", "program": "dft", "energy_above_hull_meV_per_atom": 40, "magnetic_order": "ferromagnetic", "kind_of_order_is_decided_in_this_method": false}, "notes_on_the_results": {"notes": ["Every transition is moved up by 0.89 eV, which makes the least direct gap 2.18 eV, as in HSE06. The band gap in HSE06 is 2.05 eV, and without phonons nothing is absorbed between the two.", "The transition across r²SCAN+U+rVV10's least direct gap, at the zone-boundary point k = (0, 0, 0.5), is weak: its Kane energy 2|p|²/m is 0.05 eV, as a mean over polarisations. The first transition at that point whose mean Kane energy is 1 eV or more lies 2.61 eV higher.", "Some polarisation reaches 1 per μm at 2.18 eV, and at 2.30 eV all of them do, a spread of 0.12 eV. The first polarisation lies at 13° from c and the last along b, 90° apart.", "Up to 9 eV, the mean ε₂, smoothed by 0.1 eV, has 5 peaks, of which the lowest in energy and the most prominent are 0.68 at 2.4 eV, 2.6 at 4.9 eV, 4.6 at 6.3 eV and 4.3 at 6.8 eV.", "The mean index rises by 0.0565 from 656 to 486 nm, for an Abbe number of 20.5, which doesn't count, since the crystal absorbs at or near those wavelengths.", "Sunlight (AM1.5G) offers 13.4 mA/cm² above the band gap of 2.05 eV, of which a film 500 nm thick on a mirror, with no reflection at its front, absorbs 10.2 by direct transitions. With only the radiative loss of a perfect absorber with that gap, a film's efficiency would be 16.4%.", "The remaining notes are on the crystal's structure and ground state.", "The crystal's relaxation began in space group P312 with 9 atoms in the primitive cell, and didn't keep that symmetry.", "The magnetic order is undecided, since the lowest states are too close to rank with confidence.", "The gap depends on the order: in r²SCAN+U+rVV10 and on the same k-points, another state, with opposed spins and no net moment, has a gap that is 0.08 eV wider."]}, "run_times": {"this_property": ["HSE06 single point with band energies (9 atoms, 3×3×3 k-mesh, bands at 5 k-points, spin-polarised): 73 s on 16 vCPUs (Intel Xeon).", "r²SCAN+U+rVV10 single point with independent-particle optics (9 atoms, 160 k-points, 40-point k-mesh for the optics, 95 bands, k·p interpolation between the k-points, spin-polarised): 58 s on 16 vCPUs (Intel Xeon).", "r²SCAN+U+rVV10 single point with independent-particle optics (9 atoms, 160 k-points, 1 k-point for the optics, 20 empty bands, spin-polarised): 57 s on 16 vCPUs (Intel Xeon).", "Together these used 50 vCPU-minutes."]}}